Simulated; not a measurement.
{"formula": "C12H16O6", "space_group": "P-1", "property": "electric field gradients and quadrupole couplings", "method": {"name": "r²SCAN+rVV10", "program": "dft", "known_error": "In our tests on 74 crystals, 83 quadrupole couplings of various elements lay typically 10% from the measured ones, and within 25% four times in five, though small ones can be far off."}, "notes": ["The gradients are for atoms at rest. Vzz is the tensor's principal value of largest size. A coupling is the size of eQVzz/h, for the isotope's tabulated quadrupole moment Q (Stone, IAEA, INDC(NDS)-0833, 2021). A site's number counts its element's sites in the structure's order.", "Our tests had no ²H. Where water or a CH₃, NH₃ or NH₄ group turns, a measured coupling is an average, and can be far smaller.", "The remaining notes are on the crystal's structure and ground state.", "In a crystal of molecules, the gap in r²SCAN+rVV10 was typically 35 to 45% narrower than by G₀W₀ in our tests."], "caution": "Some of these results are doubtful; see the notes after them.", "values": {"sites": {"C1": {"Vzz_1e21_V_per_m2": 5.09, "asymmetry": 0.09}, "C2": {"Vzz_1e21_V_per_m2": 0.91, "asymmetry": 0.58}, "C3": {"Vzz_1e21_V_per_m2": 0.83, "asymmetry": 0.19}, "C4": {"Vzz_1e21_V_per_m2": 3.34, "asymmetry": 0.99}, "C5": {"Vzz_1e21_V_per_m2": 4.87, "asymmetry": 0.19}, "C6": {"Vzz_1e21_V_per_m2": 1.33, "asymmetry": 0.78}, "C7": {"Vzz_1e21_V_per_m2": -0.78, "asymmetry": 0.82}, "C8": {"Vzz_1e21_V_per_m2": 1.38, "asymmetry": 0.96}, "C9": {"Vzz_1e21_V_per_m2": -3.37, "asymmetry": 0.99}, "C10": {"Vzz_1e21_V_per_m2": -3.58, "asymmetry": 0.97}, "C11": {"Vzz_1e21_V_per_m2": 5.04, "asymmetry": 0.07}, "C12": {"Vzz_1e21_V_per_m2": 0.58, "asymmetry": 0.77}, "H1": {"Vzz_1e21_V_per_m2": 2.81, "asymmetry": 0.09, "isotope": "2H", "quadrupole_coupling_size_MHz": 0.194, "highest_NQR_line_MHz": 0.15}, "H2": {"Vzz_1e21_V_per_m2": 2.71, "asymmetry": 0.1, "isotope": "2H", "quadrupole_coupling_size_MHz": 0.187, "highest_NQR_line_MHz": 0.145}, "H3": {"Vzz_1e21_V_per_m2": 2.63, "asymmetry": 0.1, "isotope": "2H", "quadrupole_coupling_size_MHz": 0.182, "highest_NQR_line_MHz": 0.141}, "H4": {"Vzz_1e21_V_per_m2": 2.72, "asymmetry": 0.03, "isotope": "2H", "quadrupole_coupling_size_MHz": 0.188, "highest_NQR_line_MHz": 0.143}, "H5": {"Vzz_1e21_V_per_m2": 2.72, "asymmetry": 0.04, "isotope": "2H", "quadrupole_coupling_size_MHz": 0.188, "highest_NQR_line_MHz": 0.143}, "H6": {"Vzz_1e21_V_per_m2": 2.83, "asymmetry": 0.03, "isotope": "2H", "quadrupole_coupling_size_MHz": 0.196, "highest_NQR_line_MHz": 0.148}, "H7": {"Vzz_1e21_V_per_m2": 2.81, "asymmetry": 0.04, "isotope": "2H", "quadrupole_coupling_size_MHz": 0.194, "highest_NQR_line_MHz": 0.147}, "H8": {"Vzz_1e21_V_per_m2": 2.81, "asymmetry": 0.04, "isotope": "2H", "quadrupole_coupling_size_MHz": 0.194, "highest_NQR_line_MHz": 0.148}, "H9": {"Vzz_1e21_V_per_m2": 2.8, "asymmetry": 0.04, "isotope": "2H", "quadrupole_coupling_size_MHz": 0.193, "highest_NQR_line_MHz": 0.147}, "H10": {"Vzz_1e21_V_per_m2": 2.61, "asymmetry": 0.02, "isotope": "2H", "quadrupole_coupling_size_MHz": 0.181, "highest_NQR_line_MHz": 0.136}, "H11": {"Vzz_1e21_V_per_m2": 2.75, "asymmetry": 0.01, "isotope": "2H", "quadrupole_coupling_size_MHz": 0.19, "highest_NQR_line_MHz": 0.143}, "H12": {"Vzz_1e21_V_per_m2": 2.71, "asymmetry": 0.1, "isotope": "2H", "quadrupole_coupling_size_MHz": 0.187, "highest_NQR_line_MHz": 0.145}, "H13": {"Vzz_1e21_V_per_m2": 2.8, "asymmetry": 0.08, "isotope": "2H", "quadrupole_coupling_size_MHz": 0.194, "highest_NQR_line_MHz": 0.149}, "H14": {"Vzz_1e21_V_per_m2": 2.78, "asymmetry": 0.03, "isotope": "2H", "quadrupole_coupling_size_MHz": 0.192, "highest_NQR_line_MHz": 0.145}, "H15": {"Vzz_1e21_V_per_m2": 2.76, "asymmetry": 0.1, "isotope": "2H", "quadrupole_coupling_size_MHz": 0.19, "highest_NQR_line_MHz": 0.147}, "H16": {"Vzz_1e21_V_per_m2": 2.75, "asymmetry": 0.02, "isotope": "2H", "quadrupole_coupling_size_MHz": 0.19, "highest_NQR_line_MHz": 0.143}, "O1": {"Vzz_1e21_V_per_m2": -14.7, "asymmetry": 0.05, "Vzz_axis": "at 90° to its shortest bond (to C)", "isotope": "17O", "quadrupole_coupling_size_MHz": 9.09, "highest_NQR_line_MHz": 2.72}, "O2": {"Vzz_1e21_V_per_m2": 15.8, "asymmetry": 0.36, "Vzz_axis": "at 34° to its shortest bond (to C)", "isotope": "17O", "quadrupole_coupling_size_MHz": 9.75, "highest_NQR_line_MHz": 2.86}, "O3": {"Vzz_1e21_V_per_m2": -14.9, "asymmetry": 0.09, "Vzz_axis": "at 90° to its shortest bond (to C)", "isotope": "17O", "quadrupole_coupling_size_MHz": 9.25, "highest_NQR_line_MHz": 2.77}, "O4": {"Vzz_1e21_V_per_m2": -12.8, "asymmetry": 0.03, "Vzz_axis": "at 89° to its shortest bond (to C)", "isotope": "17O", "quadrupole_coupling_size_MHz": 7.92, "highest_NQR_line_MHz": 2.37}, "O5": {"Vzz_1e21_V_per_m2": 12.1, "asymmetry": 0.64, "Vzz_axis": "at 47° to its shortest bond (to C)", "isotope": "17O", "quadrupole_coupling_size_MHz": 7.52, "highest_NQR_line_MHz": 2.11}, "O6": {"Vzz_1e21_V_per_m2": 15.5, "asymmetry": 0.41, "Vzz_axis": "at 35° to its shortest bond (to C)", "isotope": "17O", "quadrupole_coupling_size_MHz": 9.6, "highest_NQR_line_MHz": 2.79}}}, "structure": {"cell": {"a": 6.75, "b": 9.322, "c": 10.108, "alpha": 103.07, "beta": 90.14, "gamma": 106.05}, "sites": [["C", "2i", -0.0019, 0.4434, 0.2949], ["C", "2i", 0.1976, 0.279, 0.9953], ["C", "2i", 0.2054, 0.019, 0.5982], ["C", "2i", 0.2747, 0.6664, 0.3027], ["C", "2i", 0.3622, 0.2634, 0.899], ["C", "2i", 0.3816, 0.3534, 0.7907], ["C", "2i", 0.3841, 0.1035, 0.8304], ["C", "2i", 0.4122, 0.0998, 0.6791], ["C", "2i", 0.4278, 0.2954, 0.5384], ["C", "2i", 0.4212, 0.8483, 0.0772], ["C", "2i", 0.485, 0.247, 0.3056], ["C", "2i", 0.49, 0.2728, 0.6756], ["H", "2i", 0.0142, 0.6679, 0.6839], ["H", "2i", 0.0677, 0.5702, 0.8075], ["H", "2i", 0.0781, 0.49, 0.6304], ["H", "2i", 0.0469, 0.2371, 0.9389], ["H", "2i", 0.0886, 0.0767, 0.6349], ["H", "2i", 0.1513, 0.9001, 0.6067], ["H", "2i", 0.1962, 0.2119, 0.0711], ["H", "2i", 0.2171, 0.0155, 0.49], ["H", "2i", 0.2216, 0.3994, 0.0468], ["H", "2i", 0.2262, 0.3433, 0.7513], ["H", "2i", 0.2688, 0.0034, 0.8485], ["H", "2i", 0.3388, 0.159, 0.2707], ["H", "2i", 0.3935, 0.7797, 0.7571], ["H", "2i", 0.4597, 0.475, 0.8301], ["H", "2i", 0.4692, 0.3594, 0.3035], ["H", "2i", 0.4716, 0.9571, 0.3597], ["O", "2i", 0.1575, 0.7397, 0.2879], ["O", "2i", 0.2169, 0.518, 0.3046], ["O", "2i", 0.287, 0.345, 0.5165], ["O", "2i", 0.2931, 0.9051, 0.0482], ["O", "2i", 0.4306, 0.7027, 0.0231], ["O", "2i", 0.4551, 0.7549, 0.5578]], "relaxed_in": "r²SCAN+rVV10", "starting_structure": "a measured one from the Crystallography Open Database"}, "ground_state": {"method": "r²SCAN+rVV10", "program": "dft", "energy_above_hull_meV_per_atom": 197, "magnetic_order": "none"}, "notes_on_the_results": {"notes": ["By Löwdin's projections, O2's p orbital along the axis of Vzz holds 1.27 electrons, and the two across it 1.71 each on average; O3's p orbital along the axis of Vzz holds 1.80 electrons, and the two across it 1.47 each on average; O6's p orbital along the axis of Vzz holds 1.27 electrons, and the two across it 1.71 each on average. These counts move charge from anions to cations, so they compare only between sites with like neighbours, and to about 0.03 electron. In our tests such counts followed large changes of a gradient, but not always those of about 10%.", "Where the asymmetry is near 1, Vzz's sign and axis say little.", "The remaining notes are on the crystal's structure and ground state.", "Its volume ends 6% smaller than in the measured structure from which it began. The calculation leaves out thermal and zero-point expansion.", "Another structure of this formula, a measured one (COD 2015669) in space group P2_1/c, made of separate C₆H₈O₃ molecules, lies 47 meV per atom below the crystal."]}, "run_times": {"this_property": ["r²SCAN+rVV10 single point with electric field gradients (68 atoms, 72 k-points): 32 s on 16 vCPUs (Intel Xeon).", "r²SCAN+rVV10 single point (68 atoms, 72 k-points): 65 s on 16 vCPUs (Intel Xeon).", "Together these used 26 vCPU-minutes."]}}